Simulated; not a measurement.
{"formula": "CaCO3", "space_group": "R-3c", "property": "point defect", "of": {"defect": "O vacancy"}, "method": {"name": "r²SCAN supercell at one k-point, searched from several starting structures in PBEsol, corrected for its size, and set against HSE06's band edges", "program": "VASP 6.6.1, with our DFT code for the band edges and the permittivity, and pydefect 0.10.1 for the correction", "known_error": "Seven anion vacancies' levels were 0.6 eV from measured ones on average; formation energies were 0.5 eV off for Schottky and Frenkel pairs, nearly all in halides, and a like calculation of neutral oxygen vacancies was 0.8 eV off."}, "notes": ["Charges from +2 to −2 were calculated, in a supercell of 60 atoms whose images lie 9.5 Å apart. There, at one mean-value k-point, away from Γ, VASP relaxed nine defect structures with PBEsol, and then, with r²SCAN, the best at each charge that the defect held. A relaxation stops, often at its first step in the second functional, once it is predicted to gain under 4 meV more in the first or 8 meV in the second, and that gain is counted. One that runs out of steps may have up to 50 meV left. The size correction (after Kumagai and Oba) uses a static permittivity of 7.6 to 8.9 by axis.", "The remaining notes are on the crystal's structure and ground state.", "The gap in r²SCAN is typically 20 to 30% too narrow, by our tests."], "caution": "Some of these results are doubtful; see the notes after them.", "structure": {"cell": {"a": 5.004, "c": 16.967}, "sites": [["Ca", "6b", 0, 0, 0], ["C", "6a", 0, 0, 0.25], ["O", "18e", 0.2571, 0, 0.25]], "relaxed_in": "r²SCAN", "starting_structure": "a measured one from the Crystallography Open Database"}, "values": {"stable_charges": null, "transition_levels": null, "formation_energy_with_fermi_level_at_valence_band_top_eV": null, "formation_energy_with_fermi_level_in_mid_gap_eV": null}, "ground_state": {"method": "r²SCAN", "program": "our DFT code", "energy_above_hull_meV_per_atom": 0, "magnetic_order": "none"}, "notes_on_the_results": {"notes": ["The band edges are HSE06's, by our DFT code, 7.1 eV apart. Aligned by the mean electrostatic potential, HSE06's valence-band top lies 0.89 eV below r²SCAN's, and its conduction-band bottom 0.47 eV above r²SCAN's, whose gap is 5.77 eV with the supercell's settings. Unless it is said below, a deep level stays put while those edges move, so its depth changes by that edge's shift.", "The defect's levels aren't settled, since at a charge of +2 the whole cell rearranged. Started from the same rearrangement, the perfect supercell gains nothing that matters in PBEsol, so the rearrangement is the defect's own, and reaches too far for this cell.", "The study goes on without counting those runs of the defect, so none of the numbers below is settled. That leaves no calculated state at a charge of +2, though one there may be stable. It may lie far lower, so any formation energy below may be far too high, and any charge beyond those that were calculated is a guess. As the Fermi level rises through the gap, the defect's charge goes from +1 to 0, then −1, then −2. (+1/0) lies 2.47 eV above the valence-band top and 4.66 eV below the conduction-band bottom. (0/−1) lies 5.69 eV above the valence-band top and 1.44 eV below the conduction-band bottom. (−1/−2) lies 6.57 eV above the valence-band top and 0.56 eV below the conduction-band bottom.", "At a charge of +1, with one unpaired electron and 95% of the atoms' spin on one C and two O, its nearest C (at first 1.29 Å away) moves by under 0.05 Å on average. At a charge of 0, its nearest C (at first 1.29 Å away) moves about 0.3 Å inwards. At a charge of −1, with one unpaired electron and 55% of the atoms' spin on one C, its nearest C (at first 1.29 Å away) moves about 0.45 Å inwards. At a charge of −2, its nearest C (at first 1.29 Å away) moves about 0.45 Å inwards.", "Formation energy, not settled: 2.06 eV with the Fermi level in mid-gap (−0.41 eV at the valence-band top and 0.06 eV at the conduction-band bottom), under the conditions of growth that favour the defect most, with a chemical potential, counted from the element at 0 K, of −2.86 eV for O, in equilibrium with elemental C and solid CaO from the Materials Project. Under the conditions that favour it least, it costs 1.76 eV more. Where the energy is below zero, the defect would form until it had moved the Fermi level.", "At a charge of +1 the defect can capture an electron from the conduction-band bottom, which frees 4.66 eV. Its luminescence isn't settled, since its levels aren't, so these numbers are only for information. The atoms then move, by 4.0 amu^½ Å in mass-weighted distance, and give 2.02 eV to phonons, so the emission peaks at 2.64 eV. Of that relaxation, 0.57 eV is the correction for the cell's size, mostly for the ions' polarisation beyond it. The motion and its forces are only those within the cell. By the forces that set off that motion, the phonons' mean energy is 100 meV, and so the Huang–Rhys factor is 20. That makes the band 1.06 eV wide at half its height in the cold, and 1.08 eV at 300 K. The two states' parabolas cross 0.86 eV up, which is the classical barrier to capture without light. Any error in HSE06's gap passes into these energies.", "These further numbers aren't settled. A state at a charge of +2 isn't counted, since the whole cell rearranged. If it is counted, then by r²SCAN's own states, at +2, +1, 0, −1 and −2, (+2/+1) lies 2.32 eV above the valence-band top."]}, "run_times": {"this_property": ["Our DFT code, r²SCAN single point (10 atoms, 108 k-points): 5 s on 4 vCPUs (AMD EPYC).", "Our DFT code, HSE06 single point with band energies (10 atoms, 50 k-points, bands at 4 k-points): 20 s on 16 vCPUs (AMD EPYC).", "Our DFT code, r²SCAN single point with band energies (10 atoms, 196 k-points, bands at 4 k-points): 7 s on 4 vCPUs (AMD EPYC).", "Our DFT code, r²SCAN DFPT Γ-point phonons, permittivity and Born charges with their ground state (10 atoms, 108 k-points, further k-points of its own for the field's response): 13 s on 16 vCPUs (AMD EPYC).", "pydefect, finite-size charge corrections, 13 runs: 2 to 5 s each on 4 vCPUs, summing to 31 s.", "Its runs, timed or not, include those on the perfect crystal, and any on an element, but not those behind its hull of competing phases."]}}